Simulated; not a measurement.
{"formula": "Ta5Al3", "space_group": "C2/m", "property": "electric field gradients and quadrupole couplings", "method": {"name": "r²SCAN", "program": "dft", "known_error": "In our tests on 74 crystals, 83 quadrupole couplings of various elements lay typically 10% from the measured ones, and within 25% four times in five, though small ones can be far off."}, "notes": ["The gradients are for atoms at rest. Vzz is the tensor's principal value of largest size. A coupling is the size of eQVzz/h, for the isotope's tabulated quadrupole moment Q (Stone, IAEA, INDC(NDS)-0833, 2021). A site's number counts its element's sites in the structure's order.", "Spin–orbit coupling is left out, which can move the gradients at and beside Ta. In our tests it moved some heavy elements' by next to nothing, and Bi's in Bi₂Se₃ by over half."], "caution": "Some of these results are doubtful; see the notes after them.", "values": {"sites": {"Ta1": {"Vzz_1e21_V_per_m2": 19.3, "asymmetry": 0.0, "isotope": "181Ta", "quadrupole_coupling_size_MHz": 1476, "highest_NQR_line_MHz": 316}, "Ta2": {"Vzz_1e21_V_per_m2": -7.19, "asymmetry": 0.76, "isotope": "181Ta", "quadrupole_coupling_size_MHz": 551, "highest_NQR_line_MHz": 111}, "Ta3": {"Vzz_1e21_V_per_m2": -7.17, "asymmetry": 0.76, "isotope": "181Ta", "quadrupole_coupling_size_MHz": 549, "highest_NQR_line_MHz": 111}, "Al1": {"Vzz_1e21_V_per_m2": 0.43, "asymmetry": 0.03, "Vzz_axis": "towards a neighbouring Al", "isotope": "27Al", "quadrupole_coupling_size_MHz": 1.54, "highest_NQR_line_MHz": 0.461}, "Al2": {"Vzz_1e21_V_per_m2": 1.73, "asymmetry": 0.29, "Vzz_axis": "along a", "isotope": "27Al", "quadrupole_coupling_size_MHz": 6.13, "highest_NQR_line_MHz": 1.81}, "Al3": {"Vzz_1e21_V_per_m2": 1.73, "asymmetry": 0.29, "Vzz_axis": "along a", "isotope": "27Al", "quadrupole_coupling_size_MHz": 6.13, "highest_NQR_line_MHz": 1.81}}}, "structure": {"cell": {"a": 5.099, "b": 14.582, "c": 7.717, "beta": 109.13}, "sites": [["Ta", "4i", 0.2494, 0, 0.4988], ["Ta", "8j", 0.1012, 0.3236, 0.7029], ["Ta", "8j", 0.1725, 0.1014, 0.8529], ["Al", "4g", 0, 0.2508, 0], ["Al", "4h", 0, 0.166, 0.5], ["Al", "4i", 0.3398, 0, 0.168]], "relaxed_in": "r²SCAN", "starting_structure": "a calculated one from the Alexandria database"}, "ground_state": {"method": "r²SCAN", "program": "dft", "energy_above_hull_meV_per_atom": 44, "magnetic_order": "none"}, "notes_on_the_results": {"notes": ["By Löwdin's projections, Al1's p orbital along the axis of Vzz holds 0.77 electrons, and the two across it 0.88 each on average; Al2's p orbital along the axis of Vzz holds 0.82 electrons, and the two across it 0.87 each on average; Al3's p orbital along the axis of Vzz holds 0.82 electrons, and the two across it 0.87 each on average. These counts move charge from anions to cations, so they compare only between sites with like neighbours, and to about 0.03 electron. In our tests an imbalance of under 0.2 electron followed the gradient poorly.", "At Ta1, Ta2 and Ta3, a coarser mesh of k-points may change the gradient by up to a quarter, or by 0.04 × 10²¹ V/m² where it is small.", "The remaining notes are on the crystal's structure and ground state.", "The crystal's structure is within 0.1 Å of space group I4/mcm.", "Learned potentials relaxed some other structures of this formula and put them higher, and DFT didn't calculate them, so one may still be lower."]}, "run_times": {"this_property": ["r²SCAN single point with electric field gradients, 2 runs (16 atoms): 11 s (375 k-points) and 21 s (756 k-points) on 16 vCPUs (AMD EPYC).", "r²SCAN single point (16 atoms, 375 k-points): 21 s on 16 vCPUs (AMD EPYC).", "Together these used 14 vCPU-minutes."]}}